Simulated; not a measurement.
{"formula": "Ti2RhPd", "space_group": "P4/mmm", "property": "optical response and colour of a metal", "method": {"name": "r²SCAN", "program": "dft", "known_error": "In our tests on 21 metals, its reflectance near 633 nm missed the measured one by 4 percentage points in the median, but by 19 to 28 in copper, TiN and AuAl₂, and in an earlier test by 38 in VN."}, "notes": ["The spectrum is that of independent particles, without local fields or spin–orbit coupling. The free electrons' damping isn't calculated, but taken as 0.1 eV. The transitions between bands are smeared by 0.1 eV, and their lifetimes, which would smooth peaks and dips, are left out.", "A reflectance is a flat surface's at normal incidence, and the colour is that of its mirror reflection in daylight. They and ε are means over polarisations. The film is free-standing and has that mean ε, and the sunlight is AM1.5G. The sphere is far smaller than the wavelength, and a value for a range is a mean over photon energy. The dip is the lowest clear local minimum from 390 to 750 nm, and its place is only rough.", "These are the figures of the magnetic order that is given, and can change much with that order. The plasma energy and colour can be far off if the moments are false.", "The lowest plasmon is taken as the first energy at which ε₁ rises through zero with an ε₂ under 2, or under 5 if that zero is sharp. The strongest peak of energy loss can lie far higher. Over 8 eV ε₁ often grazes zero, so the plasmon can be many eV wide, and another zero could have counted. Its energy hasn't been tested against measurement.", "The remaining notes are on the crystal's structure and ground state.", "r²SCAN can give a metal moments that are too large, or that the real one lacks, and can choose the wrong order."], "values": {"unscreened_plasma_energy_of_free_electrons_eV": 4.11, "least_unscreened_plasma_energy_over_polarisations_eV": 3.05, "polarisation_of_plasmon_and_onset": "across c", "lowest_plasmon_eV": 11.03, "interband_onset_eV": null, "reflectance_percent": {"450 nm": 49, "550 nm": 50, "633 nm": 55, "650 nm": 57}, "permittivity_at_633_nm": {"ε1": -4.1, "ε2": 17}, "dip_in_reflectance": {"wavelength_nm": 480, "reflectance_percent": 48}, "interband_ε2": {"0.5 eV": 93, "0.75 eV": 60, "1 eV": 48, "1.25 eV": 38, "1.5 eV": 26, "2 eV": 16, "3 eV": 16, "5 eV": 12}, "plasmonic_quality_−ε1/ε2_at_633_nm": 0.25, "colour_CIELAB": {"L*": 76, "a*": 2, "b*": 2, "C*": 3}, "sunlight_absorbed_by_an_opaque_piece_percent": 39, "daylight_through_a_10_nm_film_percent": 27, "width_of_hyperbolic_range_eV": 0.0, "absorption_of_a_small_sphere_in_water_um2_per_um3": {"400 to 700 nm": 14, "700 to 1350 nm": 4.6}, "mean_interband_ε2_from_800_to_2500_nm": 50}, "structure": {"cell": {"a": 2.872, "c": 7.332}, "sites": [["Ti", "2g", 0, 0, 0.238], ["Rh", "1c", 0.5, 0.5, 0], ["Pd", "1d", 0.5, 0.5, 0.5]], "relaxed_in": "r²SCAN", "starting_structure": "a calculated one from the Alexandria database"}, "ground_state": {"method": "r²SCAN", "program": "dft", "energy_above_hull_meV_per_atom": 30, "magnetic_order": "antiferromagnetic"}, "notes_on_the_results": {"notes": ["The free electrons' plasma energy is 4.11 eV (4.6 across c and 3.1 along c). The plasmon is given for light polarised across c, where the crystal conducts best. That polarisation's ε₁ first rises through zero at 2.63 eV, but with an ε₂ of 17 that is too damped to count as a plasmon. The lowest zero that is sharp, or has little loss, is the plasmon at 11.03 eV.", "For light polarised across c, the ε₂ of the transitions between bands is already over 1 at 0.3 eV, the lowest energy that is looked at, so no onset is given. A clear window, in which it stays under 1 just above the plasmon, is looked for only where the plasmon lies under 5 eV.", "At 633 nm, by axis, ε is −5.9 + 20i across c and −0.56 + 11i along c. Depending on the polarisation, it reflects 60% across c and 44% along c, a contrast of 16 points.", "The absorption of a small sphere of it in water has no strong, clear peak between 0.5 and 5 eV, but rises to 43 μm² per μm³ by 5 eV. The sphere's plasmon needs ε₁ near −3.5 and a small ε₂.", "From 2.90 eV to 4.30 eV, ε₁ is negative for one polarisation and positive for another, and that is the widest of several such stretches. But to count as hyperbolic it has to be larger in size than ε₂ in both, and no such range is 0.05 eV wide. Within that stretch it comes nearest at 3.99 eV, where ε is −3.6 + 17i across c and 4.2 + 20i along c."]}, "run_times": {"this_property": ["r²SCAN single point with independent-particle optics (4 atoms, 3,468 k-points, 1,734-point k-mesh for the optics, 71 bands, k·p interpolation between the k-points, spin-polarised): 3.0 min on 4 vCPUs (AMD EPYC)."]}}